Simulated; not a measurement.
{"material": "rutile TiO₂ with 1 Ge for Ti in 16 formula units, stress-free", "wanted": "its energy against competing phases", "series": ["rutile TiO₂ with 1 M for Ti in 16 formula units, stress-free: M changes", "rutile TiO₂ with n times 1 Ge for Ti, in the lowest arrangement found, stress-free: the share changes", "rutile TiO₂ with n times 1 Ge for Ti, with its cations in a quasi-random order, stress-free: the share changes"], "method": "Plane-wave PAW DFT in VASP 6.6.1 (a patched build, r10), at 0 K and without spin, in a neutral periodic cell, Ti₁₅GeO₃₂. It has a cutoff of 600 eV, mostly the GW potentials, a correction for Pulay stress, and 8 k-points, moved a quarter of a step off Γ. The learned potential PET-MAD searched for distortions from 34 shaken starts, and PBEsol relaxed its lowest minimum. Each functional relaxed the atoms and the lattice itself, and went on downhill wherever a vibration at Γ was unstable, alone or with a strain, whose stiffness was taken from the learned potential. So only distortions with this cell's period were tried. Each other phase has its own search and relaxations, in a cell and on a k-mesh of its own. The α-PbO₂-type and brookite cells had no test of their vibrations in DFT. HSE06's energies are for the r²SCAN+rVV10 structures, as PBEsol's on a fine k-mesh plus the hybrid's change from it on a coarse one.", "definitions": "A formula unit is that of the undoped host, TiO₂, with its share of any added or missing atoms. Energies have no zero-point or thermal part, and no surfaces. A cell's framework is the bonds of the cations on Ti's sites, up to 1.3 times each one's mean length. The cell counts as its phase while it keeps most of the ideal framework's bonds, gains few others, and keeps roughly its shape, so it may be tilted, distorted, or rebuilt around a dopant. Coordinations are Hoppe's effective ones. Other compounds of these elements, which weren't tried, may lie lower.", "known_errors": ["Against measurements, where the first method is judged by marks that were set beforehand.", "The enthalpy from undoped rutile to anatase, brookite and α-PbO₂-type TiO₂, in r²SCAN+rVV10, PBEsol, the LDA and HSE06: 3 changes are off by 169%, 287%, 240% and 305% of their mean size (mark 50%); the sign is right in 0, 0, 0 and 0 of 3 (mark 100%). That misses.", "No energy of splitting has a check against measurements.", "Every method here puts undoped anatase, brookite and α-PbO₂-type TiO₂ below rutile, though all three are measured to lie above it.", "In four cases, finer k-meshes moved these energies by up to 1.5 meV per formula unit (6% of that difference), and HSE06's by up to 4 meV (1% of that one).", "A doped cell is one arrangement, and not an average over them. So the arrangement, and the cell's shape, can decide the sign of a change, and of a trend with the share.", "The learned potential slightly favours polar forms. Of the first 135 cells that were searched again from another seed, two ended lower, by 1 and 4 meV per formula unit. "], "a_formula_unit_could_split_into": {"rutile TiO₂": 0.937, "rutile GeO₂": 0.063}, "the anatase phase's energy over the rutile one's, in meV per formula unit": {"r²SCAN+rVV10": 9.5, "PBEsol": -50.0, "LDA": -21.3, "HSE06": -77.8, "methods_agree_on_the_sign": "no"}, "the α-PbO₂-type phase's energy over the rutile one's, in meV per formula unit": {"r²SCAN+rVV10": -22.5, "PBEsol": -18.5, "LDA": -25.8, "HSE06": -1.5, "methods_agree_on_the_sign": "too close to tell"}, "the brookite phase's energy over the rutile one's, in meV per formula unit": {"r²SCAN+rVV10": -5.1, "PBEsol": -30.5, "LDA": -20.8, "HSE06": -29.0, "methods_agree_on_the_sign": "yes"}, "its energy over the compounds into which it could split, in meV per formula unit": {"r²SCAN+rVV10": 11.7, "PBEsol": 9.6, "LDA": 11.3, "HSE06": 10.9, "methods_agree_on_the_sign": "yes"}, "changes": {"from": "rutile TiO₂, stress-free", "the anatase phase's energy over the rutile one's, in meV per formula unit": {"r²SCAN+rVV10": 13.8, "PBEsol": 12.8, "LDA": 13.3, "HSE06": 13.5, "methods_agree_on_the_sign": "yes"}, "the α-PbO₂-type phase's energy over the rutile one's, in meV per formula unit": {"r²SCAN+rVV10": 4.1, "PBEsol": 3.9, "LDA": 2.7, "HSE06": 4.7, "methods_agree_on_the_sign": "yes"}, "the brookite phase's energy over the rutile one's, in meV per formula unit": {"r²SCAN+rVV10": 10.6, "PBEsol": 10.8, "LDA": 10.6, "HSE06": 11.8, "methods_agree_on_the_sign": "yes"}}, "each_phase_in_r²SCAN+rVV10": {"rutile": {"space_group": "Fmmm", "a_b_c_A": [4.574, 4.574, 2.948], "volume_per_formula_unit_A3": 30.84, "mean_bond_A_and_coordination": {"Ti": [1.952, 6.0], "Ge": [1.9, 6.0]}, "framework's_bonds": {"ideal": 96, "lost": 0, "new": 0}, "largest_shift_from_an_ideal_site_A": 0.07, "HSE06_gap_eV": 3.33}, "anatase": {"space_group": "P-4m2", "a_b_c_A": [3.766, 3.766, 9.533], "volume_per_formula_unit_A3": 33.8, "mean_bond_A_and_coordination": {"Ti": [1.944, 6.0], "Ge": [1.897, 6.0]}, "framework's_bonds": {"ideal": 96, "lost": 0, "new": 0}, "largest_shift_from_an_ideal_site_A": 0.09, "HSE06_gap_eV": 3.68}, "α-PbO₂-type": {"space_group": "C2", "a_b_c_A": [4.524, 5.483, 4.878], "volume_per_formula_unit_A3": 30.25, "mean_bond_A_and_coordination": {"Ti": [1.941, 5.6], "Ge": [1.902, 5.9]}, "framework's_bonds": {"ideal": 96, "lost": 0, "new": 0}, "largest_shift_from_an_ideal_site_A": 0.07, "HSE06_gap_eV": 4.04}, "brookite": {"space_group": "P1", "a_b_c_A": [9.143, 5.427, 5.121], "volume_per_formula_unit_A3": 31.76, "mean_bond_A_and_coordination": {"Ti": [1.943, 5.8], "Ge": [1.897, 6.0]}, "framework's_bonds": {"ideal": 96, "lost": 0, "new": 0}, "largest_shift_from_an_ideal_site_A": 0.08, "HSE06_gap_eV": 3.92}, "rutile TiO₂": {"space_group": "P4_2/mnm", "a_b_c_A": [4.584, 4.584, 2.951], "volume_per_formula_unit_A3": 31.0, "mean_bond_A_and_coordination": {"Ti": [1.954, 6.0]}, "framework's_bonds": {"ideal": 48, "lost": 0, "new": 0}, "largest_shift_from_an_ideal_site_A": 0.0, "HSE06_gap_eV": 3.4}, "rutile GeO₂": {"space_group": "P4_2/mnm", "a_b_c_A": [4.404, 4.404, 2.875], "volume_per_formula_unit_A3": 27.87, "mean_bond_A_and_coordination": {"Ge": [1.887, 6.0]}, "framework's_bonds": {"ideal": 48, "lost": 0, "new": 0}, "largest_shift_from_an_ideal_site_A": 0.0, "HSE06_gap_eV": 3.77}}, "run_times": ["a search with the learned potential PET-MAD, 6 runs (24 to 48 atoms): 45 to 126 s each on 16 vCPUs (AMD EPYC, Intel Xeon).", "PBEsol relaxation in VASP, 8 runs (48 atoms): 143 to 1,292 s each on 32 vCPUs (AMD EPYC, Intel Xeon).", "PBEsol forces on displaced atoms in VASP, 6 runs (48 atoms): 1,465 to 5,542 s each on 32 vCPUs (AMD EPYC, Intel Xeon).", "r²SCAN+rVV10 relaxation in VASP, 4 runs (48 atoms): 694 to 1,753 s each on 32 vCPUs (AMD EPYC, Intel Xeon).", "PBEsol permittivity and Born charges by perturbation theory in VASP, 3 runs (48 atoms): 2,062 to 4,028 s each on 32 vCPUs (AMD EPYC).", "r²SCAN+rVV10 forces on displaced atoms in VASP, 7 runs (48 atoms): 1,027 to 2,664 s each on 32 vCPUs (AMD EPYC, Intel Xeon).", "r²SCAN+rVV10 forces on a crystal that slides across the grid in VASP, 4 runs (24 to 48 atoms): 154 to 1,123 s each on 16 vCPUs (Intel Xeon).", "r²SCAN+rVV10 relaxation under constant forces in VASP, 2 runs (48 atoms): 2,017 to 2,223 s each on 32 vCPUs (AMD EPYC).", "r²SCAN+rVV10 levels on a fine mesh in VASP (48 atoms): 895 s on 32 vCPUs (Intel Xeon).", "PBEsol relaxation under constant forces in VASP, 2 runs (48 atoms): 559 to 1,330 s each on 32 vCPUs (AMD EPYC).", "PBEsol levels on a fine mesh in VASP, 5 runs (48 atoms): 896 to 1,481 s each on 32 vCPUs (AMD EPYC).", "LDA relaxation in VASP, 4 runs (48 atoms): 176 to 338 s each on 32 vCPUs (AMD EPYC, Intel Xeon).", "LDA forces on displaced atoms in VASP, 4 runs (48 atoms): 212 to 1,612 s each on 32 vCPUs (AMD EPYC, Intel Xeon).", "LDA permittivity and Born charges by perturbation theory in VASP (48 atoms): 5,223 s on 32 vCPUs (Intel Xeon).", "LDA relaxation under constant forces in VASP (48 atoms): 1,023 s on 32 vCPUs (AMD EPYC).", "LDA levels on a fine mesh in VASP (48 atoms): 784 s on 32 vCPUs (AMD EPYC).", "HSE06 single point in VASP, 6 runs (24 to 48 atoms): 557 to 3,502 s each on 32 vCPUs (AMD EPYC, Intel Xeon).", "dielectric-dependent hybrid single point in VASP (48 atoms): 1,136 s on 32 vCPUs (Intel Xeon).", "PBEsol relaxation in VASP, 6 runs (24 atoms): 185 to 577 s each on 16 vCPUs (AMD EPYC, Intel Xeon).", "PBEsol forces on displaced atoms in VASP, 9 runs (24 atoms): 512 to 931 s each on 16 vCPUs (AMD EPYC, Intel Xeon).", "r²SCAN+rVV10 relaxation in VASP, 4 runs (24 atoms): 936 to 1,492 s each on 16 vCPUs (AMD EPYC, Intel Xeon).", "PBEsol permittivity and Born charges by perturbation theory in VASP, 2 runs (24 atoms): 937 to 1,226 s each on 16 vCPUs (AMD EPYC).", "r²SCAN+rVV10 forces on displaced atoms in VASP, 4 runs (24 atoms): 676 to 924 s each on 16 vCPUs (AMD EPYC, Intel Xeon).", "LDA relaxation in VASP, 2 runs (24 atoms): 311 to 877 s each on 16 vCPUs (AMD EPYC).", "LDA forces on displaced atoms in VASP, 2 runs (24 atoms): 286 to 407 s each on 16 vCPUs (AMD EPYC, Intel Xeon).", "PBEsol levels on a fine mesh in VASP, 2 runs (24 atoms): 126 to 295 s each on 16 vCPUs (AMD EPYC, Intel Xeon)."]}